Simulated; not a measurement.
{"formula": "ZnGa4Al", "space_group": "C2/c", "property": "orbital make-up of the electronic states", "method": {"name": "r²SCAN, with Löwdin's projections of the states", "program": "our DFT code", "known_error": "In our tests on 61 crystals, our DFT code and VASP agreed within 0.05 eV on a centre and 1 point on a share nine times in ten, but another choice of orbitals often changes a share by 10 to 60% of itself, and typically moves a centre by 0.1 eV, or by 0.3 for an early metal's d and 0.7 for a metal's p."}, "notes": ["Our DFT code projects the states on free atoms' orbitals, made orthogonal by Löwdin's method, and our own script averages over energy, so counts and shares are approximate.", "A shell's centre is the mean energy of the middle 80% of its filled states, over all its element's atoms, and its marks are the means around their 10% and 90% points. Its count includes its share of the bonds, so a formally empty shell has one too.", "In our tests against measurement (in arXiv:1505.05245 and arXiv:2007.11150), r²SCAN put the d states of Zn and Cd 1.6 to 3.2 eV too high.", "Energies are from the Fermi level, and states are counted down to −17 eV. A shell may have gaps between its marks, so its centre is a mean and needn't be a level. Weight in a distant band can pull a mark far out, and the centre too.", "Densities of states are of both spins, and are converged to about 5%, except beside narrow peaks and in dips. Those at the Fermi level are averaged over about 0.1 eV, so beside a steep edge they take in its tail.", "The rest of the states lies in shells that aren't named, such as most elements' outer s, or in no orbital, as between the atoms. Most metals' empty p shells aren't projected on, so their neighbours' counts and shares take in part of that weight."], "structure": {"cell": {"a": 5.532, "b": 14.583, "c": 5.642, "beta": 112.65}, "sites": [["Zn", "4e", 0, 0.1305, 0.25], ["Ga", "8f", 0.2512, 0.2903, 0.2581], ["Ga", "8f", 0.2614, 0.0276, 0.8074], ["Al", "4e", 0, 0.631, 0.25]], "relaxed_in": "r²SCAN", "starting_structure": "a calculated one from the Alexandria database"}, "values": {"filled_shells": {"Zn 3d": {"electrons_per_atom": 9.9, "centre_eV": -7.82, "lower_mark_eV": -8.1, "upper_mark_eV": -7.4}, "Ga 4s": {"electrons_per_atom": 1.2, "centre_eV": -5.74, "lower_mark_eV": -10.1, "upper_mark_eV": -1.2}, "Ga 4p": {"electrons_per_atom": 2.0, "centre_eV": -4.18, "lower_mark_eV": -9.1, "upper_mark_eV": -0.8}, "Al 3p": {"electrons_per_atom": 2.1, "centre_eV": -4.66, "lower_mark_eV": -9.5, "upper_mark_eV": -0.9}}, "states_at_the_fermi_level_per_eV_per_atom": 0.36, "mean_states_per_eV_per_atom_in_ranges_from_the_fermi_level": {"−1.5 to 0 eV": 0.34, "−0.3 to 0 eV": 0.34, "0 to 0.3 eV": 0.36, "0 to 1.5 eV": 0.37}, "shares_at_the_fermi_level_percent": {"Ga 4p": 52, "Ga 4s": 21, "Al 3p": 11, "Zn 3d": 1, "the rest": 15}, "states_at_the_fermi_level_per_eV_per_atom_of_its_element": {"Zn 3d": 0.014, "Ga 4s": 0.11, "Ga 4p": 0.28, "Al 3p": 0.23}}, "ground_state": {"method": "r²SCAN", "program": "our DFT code", "energy_above_hull_meV_per_atom": 115, "magnetic_order": "none"}, "notes_on_the_results": {"notes": ["Within 1.5 eV of the Fermi level the density of states, per eV and atom and averaged over about 0.1 eV, is highest (0.40) at the upper end of that range. Within 1.5 eV of the Fermi level it is lowest (0.32) at −0.55 eV."]}, "run_times": {"this_property": ["Our DFT code, r²SCAN single point with density of states (12 atoms, 448 k-points, 2,548-point k-mesh for the density of states): 78 s on 16 vCPUs (AMD EPYC)."]}}